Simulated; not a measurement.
{"formula": "NaAgF4", "space_group": "I4/mcm", "property": "effective masses", "method": {"name": "r²SCAN without spin–orbit coupling or phonons, as the bare bands' conductivity masses, averaged over each edge's carriers at 300 K", "program": "The DFT code and BoltzTraP2 26.3.1"}, "notes": ["A carrier's mass is the harmonic mean over directions.", "The distance to the next band is the least at one k-point, among the states within 0.1 eV of the edge.", "Coordinates of k are in the reciprocal axes of the conventional cell.", "The remaining notes are on the crystal's structure and ground state.", "In our tests on oxides and fluorides of Cu or Ag that is beyond divalent, the gap in r²SCAN was typically 45 to 65% narrower than HSE06's, which may itself be too wide."], "caution": "Some of these results are doubtful; see the notes after them.", "structure": {"cell": {"a": 5.498, "c": 10.462}, "sites": [["Na", "4a", 0, 0, 0.25], ["Ag", "4d", 0, 0.5, 0], ["F", "16l", 0.1791, 0.6791, 0.1273]], "relaxed_in": "r²SCAN", "starting_structure": "a measured one from the Crystallography Open Database"}, "values": {"electron_mass_mₑ": 3.2, "electron_masses_by_direction_mₑ": {"in the ab plane": 6.6, "along c": 1.6}, "electron_density_of_states_mass_mₑ": 9.4, "effective_density_of_conduction_states_at_300_K_per_cm3": 7.3e+20, "conduction_bottom_at": "zone-boundary point k = (0.5, 0.5, 0)", "distance_to_the_next_conduction_band_eV": 0.0, "hole_mass_mₑ": 3.4, "hole_masses_by_direction_mₑ": {"in the ab plane": 2.8, "along c": 6.3}, "hole_density_of_states_mass_mₑ": 4.2, "effective_density_of_valence_states_at_300_K_per_cm3": 2.1e+20, "valence_top_at": "zone-boundary point k = (0, 0, 1)", "distance_to_the_next_valence_band_eV": 0.07}, "ground_state": {"method": "r²SCAN", "program": "dft", "energy_above_hull_meV_per_atom": 0, "magnetic_order": "none"}, "notes_on_the_results": {"notes": ["The gap of these bands, 1.84 eV, is well under HSE06's with spin–orbit coupling, 3.44, so their edges may be other states than the real ones, or have other shapes."], "on_the_method": {"known_error": "We have no test on bands as narrow as its electrons' and holes', whose masses depend strongly on the functional, and whose real carriers often hop as small polarons."}}, "run_times": {"this_property": ["r²SCAN single point with band energies, 3 runs (12 atoms, 75 k-points): from 5 s (bands at 1 k-point) to 9 s (bands at 97 k-points) on 4 vCPUs (AMD EPYC), summing to 22 s.", "r²SCAN single point with band energies, 3 runs (12 atoms, 75 k-points): from 10 s to 11 s (both of those: bands at 320 k-points) on 16 vCPUs (AMD EPYC), summing to 32 s.", "BoltzTraP2, band interpolation and Boltzmann transport (12 atoms, 5 bands, 372 irreducible k-points): 6 s on 4 vCPUs (Intel Xeon).", "Together these used 10 vCPU-minutes."]}}